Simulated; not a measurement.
{"formula": "La2NiRhO6", "space_group": "C2/m", "property": "plasma frequency and Fermi velocity", "method": {"name": "r²SCAN+U (U = 2.4 eV on Ni)", "program": "The DFT code and BoltzTraP2 26.3.1", "known_error": "In our tests on 28 metals, its plasma frequencies missed the measured ones by 13% in the median and were mostly too high, most of all in the magnets Fe and FeSn, at 1.7 and 2.6 times the measured."}, "notes": ["BoltzTraP2 interpolated the bands from 1214 irreducible k-points. The sums over the Fermi surface are at 300 K, without spin–orbit coupling. The plasma frequency is Drude's, unscreened. All electrons are taken to have one mean free path λ, which isn't calculated. Correlations that make electrons heavier are left out.", "These figures depend on the U, and this method can leave a real Mott insulator metallic.", "These are the figures of the magnetic order that is given, and can change much with that order.", "The remaining notes are on the crystal's structure and ground state.", "r²SCAN+U can choose the wrong magnetic order, or give one to a crystal that really has none."], "caution": "Some of these results are doubtful; see the notes after them.", "values": {"plasma_frequency_eV": 0.24, "rms_fermi_velocity_1e5_m_per_s": 0.75, "resistivity_times_mean_free_path_1e-16_ohm_m2": 708, "lowest_plasma_frequency_eV": 0.16, "highest_plasma_frequency_eV": 0.31, "resistivity_times_mean_free_path_along_best_axis_1e-16_ohm_m2": 444, "resistivity_times_mean_free_path_along_worst_axis_1e-16_ohm_m2": null, "spin_polarisation_of_current_percent": -98}, "structure": {"cell": {"a": 9.726, "b": 5.463, "c": 5.611, "beta": 124.9}, "sites": [["La", "4i", 0.2508, 0, 0.7438], ["Ni", "2a", 0, 0, 0], ["Rh", "2d", 0, 0.5, 0.5], ["O", "4i", 0.2513, 0, 0.1627], ["O", "8j", 0.0512, 0.2509, 0.307]], "relaxed_in": "r²SCAN+U (U = 2.4 eV on Ni)", "starting_structure": "a calculated one from the Alexandria database"}, "ground_state": {"method": "r²SCAN+U", "program": "dft", "energy_above_hull_meV_per_atom": 10, "magnetic_order": "ferromagnetic"}, "notes_on_the_results": {"notes": ["The plasma frequency is 0.31 eV along b, 0.22 at 6° from the normal to the bc plane and 0.16 at 6° from c, with a root mean square of 0.24.", "The resistivity times λ is 444 × 10⁻¹⁶ Ω m² along b, 773 at 4° from the normal to the bc plane and 1500 at 4° from c, with a harmonic mean of 708. A product of over 999 isn't given as a value, since it is only rough, and the k-mesh's noise can make it far too low.", "The mean plasma frequency is 0.02 eV for the majority spin and 0.24 eV for the minority spin, which add in squares. In these sums the two spins have 0.00 and 0.05 states per eV and atom. With one relaxation time, the current's spin polarisation is 98%, in favour of the minority spin.", "A plasma frequency under 0.2 eV may be mostly the k-mesh's noise.", "In this method it has few carriers, whose number rests on a slight overlap of the bands, so these figures are only rough.", "The remaining notes are on the crystal's structure and ground state.", "The crystal lies 10 meV per atom above another structure of this formula, one from the Materials Project in space group P2_1/c.", "The crystal comes out as a metal with its U, which suits insulators: a U favours moments, and an order of charges or orbitals that would open a gap can be missed.", "The ground state leaves out spin–orbit coupling, which is strong on Rh, and can change or remove the moments, and with them the order and any gap."]}, "run_times": {"this_property": ["r²SCAN+U single point with band energies, 6 runs (10 atoms, 1,024 k-points, spin-polarised): from 24 s (bands at 320 k-points) to 58 s (bands at 607 k-points) on 16 vCPUs, summing to 4.5 min.", "BoltzTraP2, band interpolation and Boltzmann transport, 3 runs (10 atoms, 5 bands): from 4 s (164 irreducible k-points) to 8 s (1,214 irreducible k-points) on 4 vCPUs (Intel Xeon), summing to 16 s.", "Together these used 72 vCPU-minutes."]}}